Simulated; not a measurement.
{"material": "amorphous Zr₀.₈Y₀.₂O₁.₆₃N₀.₁₈ on GaN", "family": "amorphous insulators on GaN and silicon carbide", "design": {"channel": "GaN", "host": "Zr", "guest": "Y", "share": 0.2, "nitrogen": 0.1}, "what": "one periodic stack of amorphous Zr₀.₈Y₀.₂O₁.₆₃N₀.₁₈ and GaN(0001), with two interfaces", "formula": "Ga120Y8Zr32H18N128O73", "method": "Quenched from the melt with the learned potential PET-MAD, and partly relaxed in r²SCAN with the channel's inner planes held. The barriers use this stack's line-up, HSE06 edges for the channel, and dielectric-dependent PBE0 edges for the vibrating glass. The channel is two mirrored halves, whose backs are capped with hydrogen and face each other across a gap.", "check_against_measurements": {"summary": "Barriers for holes were compared with 18 photoemission values from three groups, mostly of simple oxides on GaN. A change of insulator within one group's values was 0.63 eV off, against 1.03 eV for predicting no change, but among the metal oxides alone it was hardly better than predicting no change. Barriers for electrons failed the same check (1.6 eV off, no better than no change), and oxynitrides, the interface's own dipole and the other properties are unchecked.", "properties": {"barrier for holes": {"bar": "missed, with an error in a change of 0.63 eV, where 0.5 was allowed and predicting no change gives 1.03", "least_change_taken_as_resolved": "0.65 eV"}}, "failed": {"barrier for electrons": "an error in a change of 1.63 eV, against a bar of 0.50 and 1.60 for predicting no change"}}, "known_limit": "Against 12 measured cases on GaN and SiC, ten of this method's conduction edges were within about 0.8 eV, as often high as low. MgO's was about 3 eV too low, and that of an oxide of Al and Ti 1.5 eV too high. So a change in the barrier for electrons between insulators was no better than predicting none.", "caveats": ["By our own rule, a cell is partly crystallised if its cations' strongest Bragg peak is over half a perfect crystal's. Glassy ones have 0.15 to 0.4 of it, and some lie between.", "The hybrid's gaps of these glasses can miss those of real films by about 2 eV either way. Silica's is 9.9 eV against a measured 8.9 (Afanas'ev and Stesmans, 2000), and MgO's barriers on GaN are 2.3 eV for holes and 0.1 for electrons, against a measured 1.2 and 2.8 (Supardan and colleagues, 2019)."], "against_photoemission": "This very pair wasn't compared. In the check's ZrO₂ on GaN, the insulator's conduction edge over the channel's valence edge is 0.32 eV below one group's measured value, and the barrier for holes is 0.75 eV above one group's measured value. Nitrogen moves the valence edge, and this design may miss by another amount.", "quench_ps": 13.8, "partly_crystallised": false, "strongest_bragg_peak_of_the_cations": 0.324, "barriers_ev": {"electrons": 1.598, "holes": 0.015}, "r2scan_gap_at_one_k_point_ev": 1.796, "largest_force_left_ev_angstrom": 0.059, "structure_from_learned_potential": {"lattice_angstrom": [[9.567, 5.524, 0.0], [-9.567, 5.524, 0.0], [0.0, 0.0, 46.972]], "sites_fractional": [["Ga", 0.9944, 0.4942, 0.597], ["Ga", 0.1667, 0.8319, 0.5986], ["Ga", 0.9982, 0.9952, 0.5951], ["Ga", 0.1574, 0.3256, 0.5974], ["Ga", 0.3321, 0.6655, 0.5912], ["Ga", 0.3301, 0.1672, 0.5961], ["Ga", 0.5121, 0.5181, 0.5986], ["Ga", 0.65, 0.809, 0.5996], ["Ga", 0.4989, 0.0041, 0.5994], ["Ga", 0.6698, 0.3361, 0.5972], ["Ga", 0.8354, 0.6702, 0.5956], ["Ga", 0.8284, 0.1641, 0.597], ["N", 0.1638, 0.6627, 0.5838], ["N", 0.3327, 0.9992, 0.5838], ["N", 0.1643, 0.1662, 0.5825], ["N", 0.3306, 0.4957, 0.5849], ["N", 0.4987, 0.8356, 0.5849], ["N", 0.5005, 0.3406, 0.5856], ["N", 0.6726, 0.6674, 0.5806], ["N", 0.822, 0.9889, 0.5861], ["N", 0.6638, 0.1658, 0.5835], ["N", 0.8329, 0.5014, 0.5829], ["N", 0.0032, 0.8326, 0.5824], ["N", 0.9963, 0.3302, 0.5829], ["Ga", 0.1647, 0.6664, 0.5415], ["Ga", 0.3333, 0.9994, 0.5424], ["Ga", 0.1667, 0.1667, 0.5414], ["Ga", 0.3331, 0.4976, 0.5418], ["Ga", 0.5021, 0.836, 0.5419], ["Ga", 0.5006, 0.335, 0.5428], ["Ga", 0.6676, 0.667, 0.5406], ["Ga", 0.8312, 0.998, 0.543], ["Ga", 0.6662, 0.1665, 0.5421], ["Ga", 0.8329, 0.5002, 0.5418], ["Ga", 0.0005, 0.833, 0.5415], ["Ga", 0.9996, 0.3331, 0.5418], ["N", 0.0, 0.5, 0.5284], ["N", 0.1667, 0.8333, 0.5284], ["N", 0.0, 0.0, 0.5284], ["N", 0.1667, 0.3333, 0.5284], ["N", 0.3333, 0.6667, 0.5284], ["N", 0.3333, 0.1667, 0.5284], ["N", 0.5, 0.5, 0.5284], ["N", 0.6667, 0.8333, 0.5284], ["N", 0.5, 0.0, 0.5284], ["N", 0.6667, 0.3333, 0.5284], ["N", 0.8333, 0.6667, 0.5284], ["N", 0.8333, 0.1667, 0.5284], ["Ga", 0.0, 0.5, 0.4867], ["Ga", 0.1667, 0.8333, 0.4867], ["Ga", 0.0, 0.0, 0.4867], ["Ga", 0.1667, 0.3333, 0.4867], ["Ga", 0.3333, 0.6667, 0.4867], ["Ga", 0.3333, 0.1667, 0.4867], ["Ga", 0.5, 0.5, 0.4867], ["Ga", 0.6667, 0.8333, 0.4867], ["Ga", 0.5, 0.0, 0.4867], ["Ga", 0.6667, 0.3333, 0.4867], ["Ga", 0.8333, 0.6667, 0.4867], ["Ga", 0.8333, 0.1667, 0.4867], ["N", 0.1667, 0.6667, 0.4731], ["N", 0.3333, 1.0, 0.4731], ["N", 0.1667, 0.1667, 0.4731], ["N", 0.3333, 0.5, 0.4731], ["N", 0.5, 0.8333, 0.4731], ["N", 0.5, 0.3333, 0.4731], ["N", 0.6667, 0.6667, 0.4731], ["N", 0.8333, 1.0, 0.4731], ["N", 0.6667, 0.1667, 0.4731], ["N", 0.8333, 0.5, 0.4731], ["N", 0.0, 0.8333, 0.4731], ["N", 1.0, 0.3333, 0.4731], ["Ga", 0.1667, 0.6667, 0.4315], ["Ga", 0.3333, 1.0, 0.4315], ["Ga", 0.1667, 0.1667, 0.4315], ["Ga", 0.3333, 0.5, 0.4315], ["Ga", 0.5, 0.8333, 0.4315], ["Ga", 0.5, 0.3333, 0.4315], ["Ga", 0.6667, 0.6667, 0.4315], ["Ga", 0.8333, 1.0, 0.4315], ["Ga", 0.6667, 0.1667, 0.4315], ["Ga", 0.8333, 0.5, 0.4315], ["Ga", 0.0, 0.8333, 0.4315], ["Ga", 1.0, 0.3333, 0.4315], ["N", 0.0, 0.5, 0.4178], ["N", 0.1667, 0.8333, 0.4178], ["N", 0.0, 0.0, 0.4178], ["N", 0.1667, 0.3333, 0.4178], ["N", 0.3333, 0.6667, 0.4178], ["N", 0.3333, 0.1667, 0.4178], ["N", 0.5, 0.5, 0.4178], ["N", 0.6667, 0.8333, 0.4178], ["N", 0.5, 0.0, 0.4178], ["N", 0.6667, 0.3333, 0.4178], ["N", 0.8333, 0.6667, 0.4178], ["N", 0.8333, 0.1667, 0.4178], ["Ga", 0.0, 0.5, 0.3762], ["Ga", 0.1667, 0.8333, 0.3762], ["Ga", 0.0, 0.0, 0.3762], ["Ga", 0.1667, 0.3333, 0.3762], ["Ga", 0.3333, 0.6667, 0.3762], ["Ga", 0.3333, 0.1667, 0.3762], ["Ga", 0.5, 0.5, 0.3762], ["Ga", 0.6667, 0.8333, 0.3762], ["Ga", 0.5, 0.0, 0.3762], ["Ga", 0.6667, 0.3333, 0.3762], ["Ga", 0.8333, 0.6667, 0.3762], ["Ga", 0.8333, 0.1667, 0.3762], ["N", 0.1667, 0.6667, 0.3625], ["N", 0.3333, 1.0, 0.3625], ["N", 0.1667, 0.1667, 0.3625], ["N", 0.3333, 0.5, 0.3625], ["N", 0.5, 0.8333, 0.3625], ["N", 0.5, 0.3333, 0.3625], ["N", 0.6667, 0.6667, 0.3625], ["N", 0.8333, 1.0, 0.3625], ["N", 0.6667, 0.1667, 0.3625], ["N", 0.8333, 0.5, 0.3625], ["N", 0.0, 0.8333, 0.3625], ["N", 1.0, 0.3333, 0.3625], ["H", 0.3333, 1.0, 0.3408], ["H", 0.1667, 0.1667, 0.3408], ["H", 0.3333, 0.5, 0.3408], ["H", 0.5, 0.8333, 0.3408], ["H", 0.6667, 0.6667, 0.3408], ["H", 0.6667, 0.1667, 0.3408], ["H", 0.8333, 0.5, 0.3408], ["H", 0.0, 0.8333, 0.3408], ["H", 1.0, 0.3333, 0.3408], ["Ga", 0.9981, 0.5039, 0.9982], ["Ga", 0.1672, 0.8344, 0.9982], ["Ga", 0.0045, 0.0002, 0.9996], ["Ga", 0.1603, 0.3301, 0.001], ["Ga", 0.3326, 0.6631, 0.9996], ["Ga", 0.3363, 0.1704, 0.9993], ["Ga", 0.5084, 0.5021, 0.0005], ["Ga", 0.666, 0.8351, 0.0005], ["Ga", 0.4971, 0.9978, 0.002], ["Ga", 0.6679, 0.3356, 0.0023], ["Ga", 0.8364, 0.6748, 0.0004], ["Ga", 0.8356, 0.1678, 0.0013], ["N", 0.1681, 0.6678, 0.0124], ["N", 0.3319, 0.0006, 0.0132], ["N", 0.168, 0.1677, 0.0138], ["N", 0.3348, 0.4967, 0.0124], ["N", 0.4979, 0.8312, 0.0139], ["N", 0.5009, 0.334, 0.0144], ["N", 0.6684, 0.6706, 0.014], ["N", 0.836, 0.0003, 0.0131], ["N", 0.6666, 0.1655, 0.0139], ["N", 0.8332, 0.5051, 0.0136], ["N", 0.0045, 0.8364, 0.0141], ["N", 0.9978, 0.3381, 0.0137], ["Ga", 0.1668, 0.6671, 0.0545], ["Ga", 0.3323, 0.9998, 0.055], ["Ga", 0.167, 0.1665, 0.0552], ["Ga", 0.3337, 0.4996, 0.0549], ["Ga", 0.4996, 0.8326, 0.0555], ["Ga", 0.4995, 0.3331, 0.0557], ["Ga", 0.6671, 0.667, 0.0555], ["Ga", 0.8342, 0.9998, 0.0552], ["Ga", 0.6668, 0.1664, 0.0557], ["Ga", 0.8341, 0.5013, 0.0552], ["Ga", 0.0011, 0.834, 0.0553], ["Ga", 0.9999, 0.3348, 0.0554], ["N", 0.0, 0.5, 0.0689], ["N", 0.1667, 0.8333, 0.0689], ["N", 0.0, 0.0, 0.0689], ["N", 0.1667, 0.3333, 0.0689], ["N", 0.3333, 0.6667, 0.0689], ["N", 0.3333, 0.1667, 0.0689], ["N", 0.5, 0.5, 0.0689], ["N", 0.6667, 0.8333, 0.0689], ["N", 0.5, 0.0, 0.0689], ["N", 0.6667, 0.3333, 0.0689], ["N", 0.8333, 0.6667, 0.0689], ["N", 0.8333, 0.1667, 0.0689], ["Ga", 0.0, 0.5, 0.1106], ["Ga", 0.1667, 0.8333, 0.1106], ["Ga", 0.0, 0.0, 0.1106], ["Ga", 0.1667, 0.3333, 0.1106], ["Ga", 0.3333, 0.6667, 0.1106], ["Ga", 0.3333, 0.1667, 0.1106], ["Ga", 0.5, 0.5, 0.1106], ["Ga", 0.6667, 0.8333, 0.1106], ["Ga", 0.5, 0.0, 0.1106], ["Ga", 0.6667, 0.3333, 0.1106], ["Ga", 0.8333, 0.6667, 0.1106], ["Ga", 0.8333, 0.1667, 0.1106], ["N", 0.1667, 0.6667, 0.1242], ["N", 0.3333, 1.0, 0.1242], ["N", 0.1667, 0.1667, 0.1242], ["N", 0.3333, 0.5, 0.1242], ["N", 0.5, 0.8333, 0.1242], ["N", 0.5, 0.3333, 0.1242], ["N", 0.6667, 0.6667, 0.1242], ["N", 0.8333, 1.0, 0.1242], ["N", 0.6667, 0.1667, 0.1242], ["N", 0.8333, 0.5, 0.1242], ["N", 0.0, 0.8333, 0.1242], ["N", 1.0, 0.3333, 0.1242], ["Ga", 0.1667, 0.6667, 0.1659], ["Ga", 0.3333, 1.0, 0.1659], ["Ga", 0.1667, 0.1667, 0.1659], ["Ga", 0.3333, 0.5, 0.1659], ["Ga", 0.5, 0.8333, 0.1659], ["Ga", 0.5, 0.3333, 0.1659], ["Ga", 0.6667, 0.6667, 0.1659], ["Ga", 0.8333, 1.0, 0.1659], ["Ga", 0.6667, 0.1667, 0.1659], ["Ga", 0.8333, 0.5, 0.1659], ["Ga", 0.0, 0.8333, 0.1659], ["Ga", 1.0, 0.3333, 0.1659], ["N", 0.0, 0.5, 0.1795], ["N", 0.1667, 0.8333, 0.1795], ["N", 0.0, 0.0, 0.1795], ["N", 0.1667, 0.3333, 0.1795], ["N", 0.3333, 0.6667, 0.1795], ["N", 0.3333, 0.1667, 0.1795], ["N", 0.5, 0.5, 0.1795], ["N", 0.6667, 0.8333, 0.1795], ["N", 0.5, 0.0, 0.1795], ["N", 0.6667, 0.3333, 0.1795], ["N", 0.8333, 0.6667, 0.1795], ["N", 0.8333, 0.1667, 0.1795], ["Ga", 0.0, 0.5, 0.2212], ["Ga", 0.1667, 0.8333, 0.2212], ["Ga", 0.0, 0.0, 0.2212], ["Ga", 0.1667, 0.3333, 0.2212], ["Ga", 0.3333, 0.6667, 0.2212], ["Ga", 0.3333, 0.1667, 0.2212], ["Ga", 0.5, 0.5, 0.2212], ["Ga", 0.6667, 0.8333, 0.2212], ["Ga", 0.5, 0.0, 0.2212], ["Ga", 0.6667, 0.3333, 0.2212], ["Ga", 0.8333, 0.6667, 0.2212], ["Ga", 0.8333, 0.1667, 0.2212], ["N", 0.1667, 0.6667, 0.2348], ["N", 0.3333, 1.0, 0.2348], ["N", 0.1667, 0.1667, 0.2348], ["N", 0.3333, 0.5, 0.2348], ["N", 0.5, 0.8333, 0.2348], ["N", 0.5, 0.3333, 0.2348], ["N", 0.6667, 0.6667, 0.2348], ["N", 0.8333, 1.0, 0.2348], ["N", 0.6667, 0.1667, 0.2348], ["N", 0.8333, 0.5, 0.2348], ["N", 0.0, 0.8333, 0.2348], ["N", 1.0, 0.3333, 0.2348], ["H", 0.3333, 1.0, 0.2565], ["H", 0.1667, 0.1667, 0.2565], ["H", 0.3333, 0.5, 0.2565], ["H", 0.5, 0.8333, 0.2565], ["H", 0.6667, 0.6667, 0.2565], ["H", 0.6667, 0.1667, 0.2565], ["H", 0.8333, 0.5, 0.2565], ["H", 0.0, 0.8333, 0.2565], ["H", 1.0, 0.3333, 0.2565], ["O", 0.3959, 0.1825, 0.7904], ["O", 0.7759, 0.6161, 0.6899], ["O", 0.5371, 0.5049, 0.9606], ["O", 0.8397, 0.7922, 0.7993], ["O", 0.1344, 0.3201, 0.9617], ["O", 0.7795, 0.494, 0.8116], ["Y", 0.7699, 0.9746, 0.7168], ["O", 0.3043, 0.1625, 0.8537], ["N", 0.5955, 0.3267, 0.8504], ["O", 0.0259, 0.0186, 0.96], ["Y", 0.1205, 0.4189, 0.8166], ["O", 0.4401, 0.4974, 0.8588], ["Zr", 0.0621, 0.4472, 0.8822], ["O", 0.3434, 0.1769, 0.9603], ["O", 0.6264, 0.1461, 0.7971], ["Zr", 0.6451, 0.7156, 0.7757], ["Zr", 0.9662, 0.6523, 0.6578], ["O", 0.0284, 0.0126, 0.6337], ["Y", 0.3315, 0.4476, 0.9401], ["Zr", 0.7871, 0.1082, 0.779], ["Zr", 0.4082, 0.6526, 0.8738], ["O", 0.4732, 0.2475, 0.7373], ["O", 0.8318, 0.9302, 0.673], ["O", 0.25, 0.3501, 0.7985], ["O", 0.225, 0.6058, 0.8547], ["O", 0.8504, 0.1882, 0.6358], ["O", 0.1474, 0.3178, 0.637], ["O", 0.3159, 0.626, 0.6822], ["O", 0.3854, 0.9239, 0.7358], ["Zr", 0.6293, 0.4372, 0.716], ["O", 0.5997, 0.7612, 0.7004], ["O", 0.0706, 0.853, 0.9066], ["O", 0.8295, 0.6874, 0.6351], ["O", 0.7676, 0.5934, 0.9166], ["O", 0.1797, 0.6631, 0.7297], ["O", 0.9049, 0.2831, 0.8006], ["Zr", 0.4733, 0.8186, 0.9354], ["Zr", 0.2872, 0.7496, 0.7655], ["Zr", 0.2112, 0.8291, 0.8812], ["O", 0.1309, 0.1343, 0.6843], ["O", 0.1532, 0.8417, 0.9585], ["O", 0.1634, 0.0479, 0.7403], ["Y", 0.4046, 0.5732, 0.7213], ["O", 0.6519, 0.832, 0.9608], ["Zr", 0.2749, 0.0367, 0.8205], ["O", 0.3463, 0.652, 0.96], ["O", 0.1485, 0.6098, 0.7936], ["O", 0.6604, 0.911, 0.7944], ["Zr", 0.001, 0.941, 0.7655], ["Zr", 0.7791, 0.0597, 0.8811], ["O", 0.943, 0.5047, 0.6883], ["Zr", 0.9206, 0.8761, 0.8377], ["Zr", 0.492, 0.0948, 0.7606], ["Zr", 0.2717, 0.3012, 0.8766], ["O", 0.9453, 0.4323, 0.8477], ["N", 0.5478, 0.6541, 0.6316], ["Zr", 0.9858, 0.6765, 0.9352], ["N", 0.1609, 0.1785, 0.9119], ["Y", 0.9889, 0.6571, 0.808], ["O", 0.6624, 0.3202, 0.9629], ["N", 0.6664, 0.1185, 0.8542], ["Zr", 0.7529, 0.3122, 0.828], ["Zr", 0.1643, 0.9851, 0.6603], ["O", 0.6761, 0.3265, 0.6363], ["Zr", 0.5343, 0.9547, 0.8269], ["Zr", 0.9981, 0.154, 0.9354], ["Zr", 0.607, 0.4133, 0.9304], ["Zr", 0.6664, 0.1556, 0.9421], ["Zr", 0.287, 0.2141, 0.7152], ["N", 0.552, 0.545, 0.8006], ["O", 0.5513, 0.8179, 0.8519], ["O", 0.3507, 0.7776, 0.901], ["O", 0.8858, 0.1947, 0.69], ["O", 0.2858, 0.3569, 0.7406], ["O", 0.5047, 0.0265, 0.6388], ["O", 0.0625, 0.6173, 0.8998], ["O", 0.44, 0.3722, 0.9083], ["O", 0.8098, 0.8159, 0.7438], ["O", 0.0866, 0.0083, 0.806], ["Y", 0.3446, 0.4863, 0.6562], ["O", 0.8517, 0.7242, 0.9619], ["O", 0.9146, 0.2404, 0.902], ["O", 0.3383, 0.0532, 0.6862], ["O", 0.6703, 0.0865, 0.7442], ["O", 0.047, 0.7734, 0.7672], ["O", 0.9169, 0.0748, 0.7551], ["O", 0.7829, 0.6976, 0.855], ["O", 0.8789, 0.0172, 0.8513], ["O", 0.328, 0.1543, 0.6356], ["O", 0.6284, 0.2566, 0.9099], ["O", 0.1194, 0.3187, 0.8575], ["Zr", 0.4996, 0.1806, 0.6586], ["O", 0.4399, 0.7003, 0.7611], ["Zr", 0.2049, 0.0347, 0.9331], ["Zr", 0.5019, 0.1502, 0.8739], ["N", 0.4375, 0.4063, 0.6887], ["O", 0.3355, 0.0214, 0.9034], ["O", 0.5422, 0.6979, 0.9127], ["O", 0.9821, 0.5344, 0.9603], ["O", 0.8423, 0.9541, 0.9126], ["Zr", 0.9798, 0.1379, 0.6593], ["Y", 0.9649, 0.6475, 0.7274], ["Y", 0.29, 0.8097, 0.6952], ["O", 0.3706, 0.9292, 0.7918], ["O", 0.9665, 0.4898, 0.6357], ["O", 0.0896, 0.8293, 0.8424], ["O", 0.2505, 0.4769, 0.9007], ["N", 0.3747, 0.9613, 0.8492], ["N", 0.1482, 0.8143, 0.6382], ["Zr", 0.6264, 0.5199, 0.8385], ["O", 0.6528, 0.2781, 0.6895], ["O", 0.5028, 0.9903, 0.9616], ["Zr", 0.8333, 0.3248, 0.6678], ["O", 0.7801, 0.472, 0.7414], ["Zr", 0.4049, 0.3699, 0.7778], ["Zr", 0.698, 0.7232, 0.6687], ["Zr", 0.74, 0.7673, 0.9314], ["O", 0.0777, 0.8033, 0.6904], ["O", 0.8341, 0.1674, 0.9611], ["O", 0.6233, 0.0025, 0.9123], ["O", 0.5647, 0.5445, 0.7443]]}, "structure_after_r2scan": {"lattice_angstrom": [[9.567, 5.524, 0.0], [-9.567, 5.524, 0.0], [0.0, 0.0, 46.972]], "sites_fractional": [["Ga", 0.9928, 0.4941, 0.5977], ["Ga", 0.1644, 0.8303, 0.5997], ["Ga", 0.9971, 0.9941, 0.5953], ["Ga", 0.1562, 0.3249, 0.5974], ["Ga", 0.3319, 0.6649, 0.5924], ["Ga", 0.328, 0.1649, 0.5966], ["Ga", 0.5101, 0.5173, 0.5987], ["Ga", 0.6491, 0.8086, 0.5999], ["Ga", 0.4979, 0.0025, 0.5993], ["Ga", 0.6674, 0.335, 0.5976], ["Ga", 0.8339, 0.6695, 0.5961], ["Ga", 0.8271, 0.1639, 0.597], ["N", 0.1632, 0.6619, 0.5843], ["N", 0.331, 0.9976, 0.584], ["N", 0.1631, 0.1651, 0.5826], ["N", 0.3293, 0.495, 0.5848], ["N", 0.4981, 0.8345, 0.5848], ["N", 0.4982, 0.3389, 0.5857], ["N", 0.6712, 0.6669, 0.5808], ["N", 0.8219, 0.9892, 0.586], ["N", 0.6626, 0.1655, 0.5835], ["N", 0.8312, 0.5007, 0.5832], ["N", 0.0017, 0.8316, 0.5826], ["N", 0.9954, 0.3306, 0.5831], ["Ga", 0.1647, 0.6664, 0.5421], ["Ga", 0.3329, 0.9991, 0.5427], ["Ga", 0.1666, 0.1666, 0.5417], ["Ga", 0.3328, 0.4977, 0.542], ["Ga", 0.5018, 0.8358, 0.5421], ["Ga", 0.5003, 0.3347, 0.5431], ["Ga", 0.6678, 0.667, 0.5408], ["Ga", 0.831, 0.9979, 0.5432], ["Ga", 0.666, 0.1666, 0.5423], ["Ga", 0.8327, 0.5002, 0.5421], ["Ga", 0.0004, 0.8328, 0.5418], ["Ga", 0.9995, 0.3334, 0.542], ["N", 0.0, 0.5, 0.5284], ["N", 0.1667, 0.8333, 0.5284], ["N", 0.0, 0.0, 0.5284], ["N", 0.1667, 0.3333, 0.5284], ["N", 0.3333, 0.6667, 0.5284], ["N", 0.3333, 0.1667, 0.5284], ["N", 0.5, 0.5, 0.5284], ["N", 0.6667, 0.8333, 0.5284], ["N", 0.5, 0.0, 0.5284], ["N", 0.6667, 0.3333, 0.5284], ["N", 0.8333, 0.6667, 0.5284], ["N", 0.8333, 0.1667, 0.5284], ["Ga", 0.0, 0.5, 0.4867], ["Ga", 0.1667, 0.8333, 0.4867], ["Ga", 0.0, 0.0, 0.4867], ["Ga", 0.1667, 0.3333, 0.4867], ["Ga", 0.3333, 0.6667, 0.4867], ["Ga", 0.3333, 0.1667, 0.4867], ["Ga", 0.5, 0.5, 0.4867], ["Ga", 0.6667, 0.8333, 0.4867], ["Ga", 0.5, 0.0, 0.4867], ["Ga", 0.6667, 0.3333, 0.4867], ["Ga", 0.8333, 0.6667, 0.4867], ["Ga", 0.8333, 0.1667, 0.4867], ["N", 0.1667, 0.6667, 0.4731], ["N", 0.3333, 1.0, 0.4731], ["N", 0.1667, 0.1667, 0.4731], ["N", 0.3333, 0.5, 0.4731], ["N", 0.5, 0.8333, 0.4731], ["N", 0.5, 0.3333, 0.4731], ["N", 0.6667, 0.6667, 0.4731], ["N", 0.8333, 1.0, 0.4731], ["N", 0.6667, 0.1667, 0.4731], ["N", 0.8333, 0.5, 0.4731], ["N", 0.0, 0.8333, 0.4731], ["N", 1.0, 0.3333, 0.4731], ["Ga", 0.1667, 0.6667, 0.4315], ["Ga", 0.3333, 1.0, 0.4315], ["Ga", 0.1667, 0.1667, 0.4315], ["Ga", 0.3333, 0.5, 0.4315], ["Ga", 0.5, 0.8333, 0.4315], ["Ga", 0.5, 0.3333, 0.4315], ["Ga", 0.6667, 0.6667, 0.4315], ["Ga", 0.8333, 1.0, 0.4315], ["Ga", 0.6667, 0.1667, 0.4315], ["Ga", 0.8333, 0.5, 0.4315], ["Ga", 0.0, 0.8333, 0.4315], ["Ga", 1.0, 0.3333, 0.4315], ["N", 0.0, 0.5, 0.4178], ["N", 0.1667, 0.8333, 0.4178], ["N", 0.0, 0.0, 0.4178], ["N", 0.1667, 0.3333, 0.4178], ["N", 0.3333, 0.6667, 0.4178], ["N", 0.3333, 0.1667, 0.4178], ["N", 0.5, 0.5, 0.4178], ["N", 0.6667, 0.8333, 0.4178], ["N", 0.5, 0.0, 0.4178], ["N", 0.6667, 0.3333, 0.4178], ["N", 0.8333, 0.6667, 0.4178], ["N", 0.8333, 0.1667, 0.4178], ["Ga", 0.0, 0.5, 0.3762], ["Ga", 0.1667, 0.8333, 0.3762], ["Ga", 0.0, 0.0, 0.3762], ["Ga", 0.1667, 0.3333, 0.3762], ["Ga", 0.3333, 0.6667, 0.3762], ["Ga", 0.3333, 0.1667, 0.3762], ["Ga", 0.5, 0.5, 0.3762], ["Ga", 0.6667, 0.8333, 0.3762], ["Ga", 0.5, 0.0, 0.3762], ["Ga", 0.6667, 0.3333, 0.3762], ["Ga", 0.8333, 0.6667, 0.3762], ["Ga", 0.8333, 0.1667, 0.3762], ["N", 0.1667, 0.6667, 0.3625], ["N", 0.3333, 1.0, 0.3625], ["N", 0.1667, 0.1667, 0.3625], ["N", 0.3333, 0.5, 0.3625], ["N", 0.5, 0.8333, 0.3625], ["N", 0.5, 0.3333, 0.3625], ["N", 0.6667, 0.6667, 0.3625], ["N", 0.8333, 1.0, 0.3625], ["N", 0.6667, 0.1667, 0.3625], ["N", 0.8333, 0.5, 0.3625], ["N", 0.0, 0.8333, 0.3625], ["N", 1.0, 0.3333, 0.3625], ["H", 0.3333, 1.0, 0.3408], ["H", 0.1667, 0.1667, 0.3408], ["H", 0.3333, 0.5, 0.3408], ["H", 0.5, 0.8333, 0.3408], ["H", 0.6667, 0.6667, 0.3408], ["H", 0.6667, 0.1667, 0.3408], ["H", 0.8333, 0.5, 0.3408], ["H", 0.0, 0.8333, 0.3408], ["H", 1.0, 0.3333, 0.3408], ["Ga", 0.0001, 0.5051, 0.9985], ["Ga", 0.1689, 0.8355, 0.9983], ["Ga", 0.0065, 0.0014, 0.9987], ["Ga", 0.163, 0.3309, 0.0001], ["Ga", 0.3346, 0.665, 0.0003], ["Ga", 0.3376, 0.17, 0.999], ["Ga", 0.5094, 0.5021, 0.0007], ["Ga", 0.6684, 0.8358, 0.0007], ["Ga", 0.5012, 0.0013, 0.0019], ["Ga", 0.6696, 0.3359, 0.002], ["Ga", 0.8383, 0.6758, 0.0003], ["Ga", 0.8384, 0.1691, 0.0008], ["N", 0.1698, 0.6691, 0.0129], ["N", 0.3347, 0.0014, 0.0133], ["N", 0.1698, 0.1685, 0.0135], ["N", 0.3363, 0.4976, 0.0127], ["N", 0.5008, 0.8335, 0.0141], ["N", 0.5024, 0.3339, 0.0144], ["N", 0.67, 0.6709, 0.0142], ["N", 0.8386, 0.0016, 0.0131], ["N", 0.6705, 0.1677, 0.0142], ["N", 0.8345, 0.5059, 0.0137], ["N", 0.0062, 0.8381, 0.014], ["N", 0.001, 0.3391, 0.0136], ["Ga", 0.1668, 0.6674, 0.0546], ["Ga", 0.3326, 0.9999, 0.0548], ["Ga", 0.167, 0.1666, 0.0548], ["Ga", 0.3336, 0.4993, 0.0548], ["Ga", 0.4999, 0.8331, 0.0554], ["Ga", 0.4996, 0.3329, 0.0555], ["Ga", 0.6674, 0.6671, 0.0554], ["Ga", 0.8347, 0.0001, 0.0549], ["Ga", 0.6673, 0.1667, 0.0556], ["Ga", 0.834, 0.5014, 0.0551], ["Ga", 0.0013, 0.8345, 0.0551], ["Ga", 0.0003, 0.3348, 0.0551], ["N", 0.0, 0.5, 0.0689], ["N", 0.1667, 0.8333, 0.0689], ["N", 0.0, 0.0, 0.0689], ["N", 0.1667, 0.3333, 0.0689], ["N", 0.3333, 0.6667, 0.0689], ["N", 0.3333, 0.1667, 0.0689], ["N", 0.5, 0.5, 0.0689], ["N", 0.6667, 0.8333, 0.0689], ["N", 0.5, 0.0, 0.0689], ["N", 0.6667, 0.3333, 0.0689], ["N", 0.8333, 0.6667, 0.0689], ["N", 0.8333, 0.1667, 0.0689], ["Ga", 0.0, 0.5, 0.1106], ["Ga", 0.1667, 0.8333, 0.1106], ["Ga", 0.0, 0.0, 0.1106], ["Ga", 0.1667, 0.3333, 0.1106], ["Ga", 0.3333, 0.6667, 0.1106], ["Ga", 0.3333, 0.1667, 0.1106], ["Ga", 0.5, 0.5, 0.1106], ["Ga", 0.6667, 0.8333, 0.1106], ["Ga", 0.5, 0.0, 0.1106], ["Ga", 0.6667, 0.3333, 0.1106], ["Ga", 0.8333, 0.6667, 0.1106], ["Ga", 0.8333, 0.1667, 0.1106], ["N", 0.1667, 0.6667, 0.1242], ["N", 0.3333, 1.0, 0.1242], ["N", 0.1667, 0.1667, 0.1242], ["N", 0.3333, 0.5, 0.1242], ["N", 0.5, 0.8333, 0.1242], ["N", 0.5, 0.3333, 0.1242], ["N", 0.6667, 0.6667, 0.1242], ["N", 0.8333, 1.0, 0.1242], ["N", 0.6667, 0.1667, 0.1242], ["N", 0.8333, 0.5, 0.1242], ["N", 0.0, 0.8333, 0.1242], ["N", 1.0, 0.3333, 0.1242], ["Ga", 0.1667, 0.6667, 0.1659], ["Ga", 0.3333, 1.0, 0.1659], ["Ga", 0.1667, 0.1667, 0.1659], ["Ga", 0.3333, 0.5, 0.1659], ["Ga", 0.5, 0.8333, 0.1659], ["Ga", 0.5, 0.3333, 0.1659], ["Ga", 0.6667, 0.6667, 0.1659], ["Ga", 0.8333, 1.0, 0.1659], ["Ga", 0.6667, 0.1667, 0.1659], ["Ga", 0.8333, 0.5, 0.1659], ["Ga", 0.0, 0.8333, 0.1659], ["Ga", 1.0, 0.3333, 0.1659], ["N", 0.0, 0.5, 0.1795], ["N", 0.1667, 0.8333, 0.1795], ["N", 0.0, 0.0, 0.1795], ["N", 0.1667, 0.3333, 0.1795], ["N", 0.3333, 0.6667, 0.1795], ["N", 0.3333, 0.1667, 0.1795], ["N", 0.5, 0.5, 0.1795], ["N", 0.6667, 0.8333, 0.1795], ["N", 0.5, 0.0, 0.1795], ["N", 0.6667, 0.3333, 0.1795], ["N", 0.8333, 0.6667, 0.1795], ["N", 0.8333, 0.1667, 0.1795], ["Ga", 0.0, 0.5, 0.2212], ["Ga", 0.1667, 0.8333, 0.2212], ["Ga", 0.0, 0.0, 0.2212], ["Ga", 0.1667, 0.3333, 0.2212], ["Ga", 0.3333, 0.6667, 0.2212], ["Ga", 0.3333, 0.1667, 0.2212], ["Ga", 0.5, 0.5, 0.2212], ["Ga", 0.6667, 0.8333, 0.2212], ["Ga", 0.5, 0.0, 0.2212], ["Ga", 0.6667, 0.3333, 0.2212], ["Ga", 0.8333, 0.6667, 0.2212], ["Ga", 0.8333, 0.1667, 0.2212], ["N", 0.1667, 0.6667, 0.2348], ["N", 0.3333, 1.0, 0.2348], ["N", 0.1667, 0.1667, 0.2348], ["N", 0.3333, 0.5, 0.2348], ["N", 0.5, 0.8333, 0.2348], ["N", 0.5, 0.3333, 0.2348], ["N", 0.6667, 0.6667, 0.2348], ["N", 0.8333, 1.0, 0.2348], ["N", 0.6667, 0.1667, 0.2348], ["N", 0.8333, 0.5, 0.2348], ["N", 0.0, 0.8333, 0.2348], ["N", 1.0, 0.3333, 0.2348], ["H", 0.3333, 1.0, 0.2565], ["H", 0.1667, 0.1667, 0.2565], ["H", 0.3333, 0.5, 0.2565], ["H", 0.5, 0.8333, 0.2565], ["H", 0.6667, 0.6667, 0.2565], ["H", 0.6667, 0.1667, 0.2565], ["H", 0.8333, 0.5, 0.2565], ["H", 0.0, 0.8333, 0.2565], ["H", 1.0, 0.3333, 0.2565], ["O", 0.407, 0.1792, 0.7905], ["O", 0.7631, 0.6074, 0.6888], ["O", 0.5367, 0.5031, 0.9612], ["O", 0.8324, 0.8121, 0.7999], ["O", 0.1443, 0.3233, 0.9608], ["O", 0.8018, 0.5053, 0.8127], ["Y", 0.7535, 0.9855, 0.7129], ["O", 0.3181, 0.1681, 0.8537], ["N", 0.6066, 0.3323, 0.8489], ["O", 0.0297, 0.0226, 0.9593], ["Y", 0.118, 0.3855, 0.8129], ["O", 0.4532, 0.5114, 0.8585], ["Zr", 0.0657, 0.4464, 0.8808], ["O", 0.3467, 0.1726, 0.9602], ["O", 0.6298, 0.1412, 0.7964], ["Zr", 0.6512, 0.7065, 0.7737], ["Zr", 0.9567, 0.6487, 0.6594], ["O", 0.025, 0.0093, 0.6339], ["Y", 0.339, 0.463, 0.9395], ["Zr", 0.7752, 0.083, 0.7782], ["Zr", 0.4156, 0.6613, 0.8749], ["O", 0.4646, 0.241, 0.7372], ["O", 0.8201, 0.9297, 0.6709], ["O", 0.2637, 0.3293, 0.7999], ["O", 0.2344, 0.6394, 0.8575], ["O", 0.8462, 0.1864, 0.6356], ["O", 0.1446, 0.3147, 0.6369], ["O", 0.3133, 0.6208, 0.6828], ["O", 0.3805, 0.9168, 0.7357], ["Zr", 0.6217, 0.4283, 0.7144], ["O", 0.6017, 0.7596, 0.7019], ["O", 0.0801, 0.8496, 0.9071], ["O", 0.8251, 0.6872, 0.6353], ["O", 0.7695, 0.5925, 0.9175], ["O", 0.1724, 0.6546, 0.7309], ["O", 0.9037, 0.2554, 0.7993], ["Zr", 0.482, 0.8262, 0.937], ["Zr", 0.2839, 0.7425, 0.7663], ["Zr", 0.2216, 0.8266, 0.8812], ["O", 0.1195, 0.1265, 0.6852], ["O", 0.1569, 0.8421, 0.959], ["O", 0.1599, 0.0405, 0.7419], ["Y", 0.3972, 0.5656, 0.7218], ["O", 0.6572, 0.8327, 0.9613], ["Zr", 0.2808, 0.0356, 0.8206], ["O", 0.3511, 0.6581, 0.9611], ["O", 0.1681, 0.5907, 0.7949], ["O", 0.643, 0.8975, 0.7957], ["Zr", 0.0006, 0.9129, 0.7672], ["Zr", 0.7729, 0.0462, 0.8795], ["O", 0.9328, 0.5002, 0.6891], ["Zr", 0.9278, 0.8762, 0.8376], ["Zr", 0.4881, 0.0877, 0.7604], ["Zr", 0.2846, 0.3073, 0.876], ["O", 0.9618, 0.4357, 0.8437], ["N", 0.5421, 0.652, 0.6316], ["Zr", 0.9893, 0.6751, 0.935], ["N", 0.165, 0.1769, 0.91], ["Y", 0.024, 0.6403, 0.8165], ["O", 0.6654, 0.319, 0.9629], ["N", 0.6749, 0.1262, 0.8537], ["Zr", 0.7571, 0.3107, 0.8257], ["Zr", 0.1574, 0.9789, 0.6614], ["O", 0.6679, 0.3232, 0.6366], ["Zr", 0.5401, 0.9559, 0.8278], ["Zr", 0.0043, 0.1567, 0.9336], ["Zr", 0.6074, 0.4127, 0.9307], ["Zr", 0.6797, 0.1631, 0.9406], ["Zr", 0.2763, 0.2044, 0.7162], ["N", 0.562, 0.5419, 0.799], ["O", 0.5747, 0.8424, 0.858], ["O", 0.356, 0.7801, 0.9037], ["O", 0.8809, 0.1939, 0.6895], ["O", 0.2792, 0.3493, 0.7413], ["O", 0.5025, 0.0203, 0.6386], ["O", 0.0561, 0.6052, 0.9004], ["O", 0.4435, 0.3784, 0.9084], ["O", 0.8358, 0.7511, 0.7469], ["O", 0.092, 0.0015, 0.8066], ["Y", 0.3409, 0.4812, 0.6565], ["O", 0.855, 0.7265, 0.9621], ["O", 0.9159, 0.2382, 0.9008], ["O", 0.3313, 0.0469, 0.6866], ["O", 0.6647, 0.0809, 0.7434], ["O", 0.0668, 0.7619, 0.7732], ["O", 0.873, 0.0124, 0.7522], ["O", 0.7924, 0.699, 0.8557], ["O", 0.8924, 0.0206, 0.8519], ["O", 0.3221, 0.149, 0.6359], ["O", 0.6342, 0.2632, 0.9094], ["O", 0.1354, 0.3306, 0.8563], ["Zr", 0.4923, 0.1705, 0.6586], ["O", 0.439, 0.695, 0.7604], ["Zr", 0.2104, 0.0345, 0.9321], ["Zr", 0.5091, 0.1559, 0.8733], ["N", 0.4286, 0.3985, 0.6889], ["O", 0.3449, 0.0262, 0.9033], ["O", 0.541, 0.6949, 0.9142], ["O", 0.9853, 0.5352, 0.9609], ["O", 0.8438, 0.9527, 0.9128], ["Zr", 0.9763, 0.1352, 0.6586], ["Y", 0.9501, 0.6369, 0.7317], ["Y", 0.277, 0.7979, 0.6964], ["O", 0.3726, 0.9246, 0.7923], ["O", 0.9611, 0.4894, 0.6362], ["O", 0.0997, 0.8307, 0.8441], ["O", 0.2551, 0.4821, 0.8994], ["N", 0.3821, 0.9634, 0.8496], ["N", 0.1424, 0.8099, 0.6392], ["Zr", 0.639, 0.5257, 0.8378], ["O", 0.6444, 0.2664, 0.6891], ["O", 0.5173, 0.0002, 0.9621], ["Zr", 0.8274, 0.3235, 0.6673], ["O", 0.7659, 0.4485, 0.7402], ["Zr", 0.416, 0.3635, 0.7763], ["Zr", 0.6913, 0.7206, 0.6684], ["Zr", 0.7434, 0.7667, 0.9314], ["O", 0.0674, 0.7972, 0.6914], ["O", 0.8426, 0.1712, 0.961], ["O", 0.627, 0.0044, 0.9128], ["O", 0.5586, 0.5338, 0.7432]]}, "definitions": "The barrier for holes is the channel's valence edge less the insulator's, and that for electrons is the insulator's conduction edge less the channel's. By our own rule, the glass's valence edge passes over one filled level for every 20 anions, which in oxides usually puts it 0.2 to 0.7 eV under the highest, and with nitrogen can put it further. Its conduction edge passes over up to as many empty levels that are spread over fewer than ten atoms.", "run_times": ["r²SCAN and HSE06 on the channel's crystal (4 atoms): 11 s on 16 vCPUs (Intel Xeon).", "melt, quench and vibrations of the glass with PET-MAD, 6 runs (98 atoms): 2,125 to 4,148 s each on 4 vCPUs (AMD EPYC).", "r²SCAN relaxation of the glass in the DFT code, 6 runs (98 atoms): 139 to 574 s each on 16 vCPUs (Intel Xeon).", "levels of the glass in the DFT code, once with HSE06 and twice with dielectric-dependent PBE0, 6 runs (98 atoms): 274 to 1,052 s each on 16 vCPUs (Intel Xeon).", "melt and quench of the insulator on the channel with PET-MAD, 10 runs (289 atoms): 1,428 to 4,522 s each on 16 vCPUs (AMD EPYC).", "r²SCAN relaxation of the stack in the DFT code, 10 runs (379 atoms): 509 to 1,255 s each on 16 vCPUs (Intel Xeon)."]}